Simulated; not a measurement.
{"formula": "CaFeGa4", "space_group": "Pmma", "property": "magnetic ground state among collinear orders", "method": {"name": "r²SCAN", "program": "dft", "known_error": "On metals of V to Ni other than oxides and halides in our tests, it told rightly whether a magnet has a net moment or is an antiferromagnet in 82 of 96, made strong magnets' net moments 14% too large on average, and gave moments to 13 of 22 that have no magnetic order. Its competing phases and elements may have used any of our builds. Put on one zero, their energies agreed within 0.13 meV per atom in nine of ten, but about one magnetic run in fifty ended in another state."}, "notes": ["The moments are spins alone, and a site's is that within a sphere whose radius is about 0.4 of its atom's shortest bond.", "r²SCAN puts the magnetic metals Cr, Fe and Co too low in energy beside many of their compounds, so one that has been made can seem unstable, most of all where that element is among its competing phases.", "Plain r²SCAN's moments in the antiferromagnetic metals that we tested were about right where the measured ones are large, but 1 to 2 μB too high where those are about 2 μB or less. Plain r²SCAN also gives moments, small or large, to many metals that have no magnetic order."], "caution": "Some of these results are doubtful; see the notes after them.", "values": {"magnetic_order": "antiferromagnetic", "kind_of_order_is_decided_in_this_method": true, "net_moment_μB_per_formula_unit": 0.0, "site_moments_μB": {"Fe": [1.8, -1.8]}, "list_of_orders": [{"order": "the ground state's order (spins opposed in none of the Fe–Fe pairs at 3.89 Å, all at 4.65 Å, none at 5.82 Å, all at 6.96 Å and none at 7.00 Å)", "energy_meV_per_magnetic_atom": -26}, {"order": "spins opposed in all of the Fe–Fe pairs at 3.89 Å, none at 4.65 Å, none at 5.82 Å, none at 6.96 Å and all at 7.00 Å", "energy_meV_per_magnetic_atom": -14.3}, {"order": "spins opposed in none of the Fe–Fe pairs at 3.89 Å, all at 4.65 Å, all at 5.82 Å, none at 6.96 Å and all at 7.00 Å", "energy_meV_per_magnetic_atom": -13.4}, {"order": "spins opposed in none of the Fe–Fe pairs at 3.89 Å, none at 4.65 Å, all at 5.82 Å, all at 6.96 Å and all at 7.00 Å", "energy_meV_per_magnetic_atom": -0.8}, {"order": "parallel spins", "energy_meV_per_magnetic_atom": 0}]}, "structure": {"cell": {"a": 7.768, "b": 3.87, "c": 6.98}, "sites": [["Ca", "2e", 0.25, 0, 0.3819], ["Fe", "2e", 0.25, 0, 0.8141], ["Ga", "2a", 0, 0, 0], ["Ga", "2f", 0.25, 0.5, 0.0553], ["Ga", "4j", 0.0669, 0.5, 0.6921]], "relaxed_in": "r²SCAN", "starting_structure": "a calculated one from the Alexandria database"}, "ground_state": {"method": "r²SCAN", "program": "dft", "energy_above_hull_meV_per_atom": 97}, "notes_on_the_results": {"notes": ["By their coarse meshes of k-points, the list's energies can be several meV off.", "Spins are parallel out to 3.87 Å, and opposed in all of the Fe–Fe pairs at 4.67 Å and in none at 5.86 Å. The spins form (001) layers 2.6 to 4.4 Å apart, two up and two down.", "This is the lowest state found from 18 collinear starts. The list's distances and energies, per Fe, are from rougher runs with fewer k-points, on the structure relaxed from parallel spins. With the two compared states relaxed and with the full k-points, this state lies 26 meV per Fe below parallel spins. The list leaves out further states, from +1.1 up."]}}